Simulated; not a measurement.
{"formula": "HgZn2Te3", "space_group": "Cc", "property": "quasiparticle band gap", "method": {"name": "G₀W₀ from r²SCAN, without phonons or spin–orbit coupling, but for the values that name the coupling", "program": "dft", "known_error": "In our tests on 16 semiconductors with heavy atoms, none an oxide, G₀W₀ from r²SCAN missed the measured band gap by 0.2 eV on average without spin–orbit coupling, and by 0.13 with it."}, "notes": ["For the gap with spin–orbit coupling, each band edge is moved as the coupling moves it in r²SCAN.", "The DFT code gives the quasiparticle levels, and our own scripts extrapolate them in plane waves and k-points and interpolate them onto a denser mesh of k-points."], "structure": {"cell": {"a": 7.609, "b": 13.22, "c": 7.603, "beta": 109.23}, "sites": [["Hg", "4a", 0, 0.0868, 0], ["Zn", "4a", 0.0021, 0.2538, 0.5027], ["Zn", "4a", 0.0018, 0.417, 0.0013], ["Te", "4a", 0.1088, 0.418, 0.3689], ["Te", "4a", 0.1344, 0.2604, 0.871], ["Te", "4a", 0.1372, 0.0925, 0.3911]], "relaxed_in": "r²SCAN+rVV10", "starting_structure": "a calculated one from the Alexandria database"}, "values": {"band_gap_eV": 1.56, "gap_type": "direct", "valence_top_at": "Γ", "conduction_bottom_at": "Γ", "least_direct_gap_eV": 1.56, "numerical_error_eV": 0.06, "quasiparticle_weight_at_valence_top": 0.77, "quasiparticle_weight_at_conduction_bottom": 0.79, "gap_between_the_same_states_in_r²SCAN_eV": 1.0, "gap_between_the_same_states_with_bare_exchange_eV": 6.3, "band_gap_with_spin_orbit_eV": 1.3, "least_direct_gap_with_spin_orbit_eV": 1.3}, "ground_state": {"method": "r²SCAN+rVV10", "program": "dft", "energy_above_hull_meV_per_atom": 4, "band_gap_eV": 0.97, "band_gap_with_spin_orbit_eV": 0.71, "magnetic_order": "none"}, "notes_on_the_results": {"notes": ["G₀W₀ starts from r²SCAN without rVV10, whose gap on this structure is 1.00 eV.", "On 64 k-points, with the screening and the empty bands cut off at 100 eV, G₀W₀'s gap is an unconverged 1.55 eV. Extrapolating the mesh, from 18 and 64 points, changes that by +0.03 eV. Extrapolating the basis, by runs with harder PAW files and cutoffs of up to 260 eV on a coarser mesh, and by a remainder that is fitted to higher cutoffs in small cells, changes it by −0.02 eV. The numerical error is about ±0.06 eV, mostly from the basis."]}, "run_times": {"this_property": ["G₀W₀@r²SCAN quasiparticle energies with their ground state, 4 runs (12 atoms): from 14 s (1 k-point, 912 bands, 100 eV screening cutoff) to 51 s (2×2×2 k-mesh, 912 bands, 100 eV screening cutoff) on 4 vCPUs (AMD EPYC), summing to 2.1 min.", "G₀W₀@r²SCAN quasiparticle energies with their ground state, 2 runs (12 atoms): 24 s (1 k-point, 3,545 bands, 260 eV screening cutoff) and 36 s (18 k-points, 912 bands, 100 eV screening cutoff) on 16 vCPUs (AMD EPYC).", "G₀W₀@r²SCAN quasiparticle energies with their ground state (12 atoms, 4×4×4 k-mesh, 912 bands, 100 eV screening cutoff): 1.9 min on 60 vCPUs (AMD EPYC).", "r²SCAN+rVV10 single point with band energies, 2 runs (12 atoms, 4×4×4 k-mesh): 18 s (bands at 10 k-points) and 33 s (bands at 6 k-points) on 4 vCPUs (Intel Xeon 6975P-C).", "r²SCAN single point, 2 runs (12 atoms): 9 s (3×3×3 k-mesh) and 48 s (5×5×5 k-mesh) on 4 vCPUs.", "r²SCAN single point with band energies (12 atoms, 4×4×4 k-mesh, bands at 94 k-points): 43 s on 4 vCPUs (Intel Xeon 6975P-C).", "r²SCAN single point with band energies (12 atoms, 4×4×4 k-mesh, bands at 5 k-points): 3 s on one H100 GPU.", "r²SCAN+SOC single point with band energies (12 atoms, 36 k-points, with a search for the band edges over many further k-points): 24 s on 16 vCPUs (AMD EPYC).", "Together these used 2.6 vCPU-hours and 3 s of an H100."]}}